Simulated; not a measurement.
{"formula": "CaLaNiFeO6", "space_group": "Pc", "property": "orbital make-up of the electronic states", "method": {"name": "r²SCAN+U (U = 2.4 eV on Ni and 2.5 eV on Fe), with Löwdin's projections of the states", "program": "our DFT code", "known_error": "In our tests on eleven compounds of Cr to Ni, VASP's U, which acts on other orbitals than our DFT code's, gave the d states 1 to 9 points more of the valence edge, in one made the lowest empty state another band's, and moved the d states' centre up by up to 0.4 eV and the anion's p down by up to 0.6 in the five where those were compared, while another choice of orbitals often changes a share by 10 to 60% of itself."}, "notes": ["Our DFT code projects the states on free atoms' orbitals, made orthogonal by Löwdin's method, and our own script averages over energy, so counts and shares are approximate.", "A shell's centre is the mean energy of the middle 80% of its filled states, over all its element's atoms, and its marks are the means around their 10% and 90% points. Its count includes its share of the bonds, so a formally empty shell has one too.", "What a shell has below the lowest energy that is counted, as in the 2s bands of N, O and F, is left out, so its count can be short.", "Energies are from the Fermi level, and states are counted down to −12 eV. A shell may have gaps between its marks, so its centre is a mean and needn't be a level. Weight in a distant band can pull a mark far out, and the centre too.", "The U lowers the filled states of the shell that it acts on and raises the empty ones, so these figures depend on its size.", "Densities of states are of both spins, and are converged to about 5%, except beside narrow peaks and in dips. Those at the Fermi level are averaged over about 0.1 eV, so beside a steep edge they take in its tail.", "The rest of the states lies in shells that aren't named, such as most elements' outer s, or in no orbital, as between the atoms. Most metals' empty p shells aren't projected on, so their neighbours' counts and shares take in part of that weight.", "The empty d shell of Ca is projected on for the shares, and not for the counts.", "The d shells of Ca and La are wide enough to take in part of the neighbours' states, so their weight in the filled states and at the Fermi level can be too high.", "The f shell of La is empty in the free atom, so its count is mixed in from other states, and its weight in the filled states and at the Fermi level depends much on the projection.", "The remaining notes are on the crystal's structure and ground state.", "r²SCAN+U can choose the wrong magnetic order, or give one to a crystal that really has none."], "caution": "The crystal's structure or ground state is in some doubt; see the notes after the results.", "values": {"filled_shells": {"La 5d": {"electrons_per_atom": 1.2, "centre_eV": -3.34, "lower_mark_eV": -5.6, "upper_mark_eV": -1.5}, "La 4f": {"electrons_per_atom": 0.2, "centre_eV": -2.32, "lower_mark_eV": -4.9, "upper_mark_eV": -1.1}, "Ni 3d": {"electrons_per_atom": 8.1, "centre_eV": -3.57, "lower_mark_eV": -5.6, "upper_mark_eV": -1.3}, "Fe 3d": {"electrons_per_atom": 5.6, "centre_eV": -6.18, "lower_mark_eV": -7.3, "upper_mark_eV": -2.7}, "O 2p": {"electrons_per_atom": 5.0, "centre_eV": -2.84, "lower_mark_eV": -5.6, "upper_mark_eV": -1.0}}, "states_at_the_fermi_level_per_eV_per_atom": 0.035, "mean_states_per_eV_per_atom_in_ranges_from_the_fermi_level": {"−1.5 to 0 eV": 0.6, "−0.3 to 0 eV": 0.073, "0 to 0.3 eV": 0.06, "0 to 1.5 eV": 0.11}, "shares_at_the_fermi_level_percent": {"O 2p": 68, "Fe 3d": 13, "Ni 3d": 11, "La 5d": 1, "the rest": 6}, "states_at_the_fermi_level_per_eV_per_atom_of_its_element": {"Ca 3d": 0.001, "La 5d": 0.002, "La 4f": 0.001, "Ni 3d": 0.04, "Fe 3d": 0.047, "O 2p": 0.04}}, "structure": {"cell": {"a": 5.405, "b": 5.4, "c": 9.333, "beta": 125.29}, "sites": [["Ca", "2a", 0, 0.2135, 0], ["La", "2a", 0.4894, 0.2725, 0.5005], ["Ni", "2a", 0.7422, 0.2516, 0.2498], ["Fe", "2a", 0.2431, 0.2501, 0.7508], ["O", "2a", 0.0037, 0.4606, 0.7875], ["O", "2a", 0.0567, 0.0215, 0.2815], ["O", "2a", 0.4146, 0.4732, 0.2128], ["O", "2a", 0.4817, 0.0312, 0.7196], ["O", "2a", 0.5572, 0.2576, 0.9939], ["O", "2a", 0.9408, 0.2375, 0.5064]], "relaxed_in": "r²SCAN+U (U = 2.4 eV on Ni and 2.5 eV on Fe)", "starting_structure": "a calculated one from the Materials Project"}, "ground_state": {"method": "r²SCAN+U", "program": "our DFT code", "energy_above_hull_meV_per_atom": 0, "magnetic_order": "ferromagnetic"}, "notes_on_the_results": {"notes": ["Within 1.5 eV of the Fermi level the density of states, per eV and atom and averaged over about 0.1 eV, is highest (1.26) at −1.10 eV. It stays above half of that from −2.88 to −0.83 eV, which reaches beyond those 1.5 eV. Within 1.5 eV of the Fermi level it is lowest (0.032) at −0.05 eV.", "The remaining notes are on the crystal's structure and ground state.", "The electrons with a U may settle in several states, and this is the lowest that a search found in this cell.", "The crystal comes out as a metal with its U, which suits insulators: a U favours moments, and an order of charges or orbitals that would open a gap can be missed."]}, "run_times": {"this_property": ["Our DFT code, r²SCAN+U single point with density of states, 2 runs (20 atoms, 245 k-points, 1,296-point k-mesh for the density of states, spin-polarised): 4.7 to 5.4 min each on 16 vCPUs (AMD EPYC).", "Of these, the runs added for the analysis of the shells (methods run: r²SCAN+U) used 86 vCPU-minutes.", "Of these, the runs added for the analysis of the Fermi level (methods run: r²SCAN+U) used 75 vCPU-minutes.", "A calculation may also rest on runs that weren't added for it."]}}